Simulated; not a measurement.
{"formula": "Sr3PbNiO6", "space_group": "R-3c", "property": "relaxed structure and formation energy", "method": {"name": "r²SCAN+U (U = 2.4 eV on Ni)", "program": "dft", "known_error": "On oxides and halides with a U in our tests, it missed measured formation enthalpies by 0.03 eV per atom and volumes by 1% on average. Its competing phases and elements may have used any of our builds. Put on one zero, their energies agreed within 0.13 meV per atom in nine of ten, but about one magnetic run in fifty ended in another state."}, "notes": ["A learned potential took the relaxation's first steps, and DFT finished it. No distortion of lower symmetry was looked for, except any that an order of spins or orbitals brings, so the crystal may be unstable against one.", "The values with spin–orbit coupling rest on a further run, with no atom moved and the spins started along c. All the others leave it out. In our tests on four compounds of Pb, formation energies lay 0.12 eV per atom below measured enthalpies on average without the coupling, and 0.03 below with it.", "The hull is built from a list of measured and predicted phases of these elements, in the same method. Most of those were relaxed by a learned potential and then loosely by DFT, which in a few left the potential's cell as it was.", "The energies of the metals with a U, and of O₂, F₂ and Cl₂, each have a shift that is fitted to measured formation enthalpies.", "The formation energy is relative to fcc Sr (ferromagnetic in r²SCAN, unlike the real metal; the moments lower that metal by about 8 meV per Sr atom), fcc Pb, Ni's fitted energy and O₂'s fitted energy.", "Our list of phases has no other structure of this formula, so none was compared.", "Its gap is called direct or indirect in the zone of the magnetic cell, which is twice as large as the crystal's primitive cell and folds its bands.", "In our tests on oxides of divalent Mn or Ni, the gap in r²SCAN with a U was mostly too narrow, by up to 1.8 eV.", "r²SCAN+U can choose the wrong magnetic order, or give one to a crystal that really has none."], "values": {"formation_energy_eV_per_atom": -2.285, "energy_above_hull_meV_per_atom": 0, "band_gap_eV": 1.25, "gap_is_direct": false, "least_direct_gap_eV": 1.31, "density_g_per_cm3": 6.7, "volume_Å3_per_atom": 14.07, "magnetic_order": "antiferromagnetic", "kind_of_order_is_decided_in_this_method": true, "net_moment_μB_per_formula_unit": 0.0, "formation_energy_with_spin_orbit_eV_per_atom": -2.264, "band_gap_with_spin_orbit_eV": 1.27, "dimensions_of_bonding": 3, "is_polar": false, "nearest_neighbours_Å": {"Ni–O": 2.1, "Pb–O": 2.23, "Sr–O": 2.52}, "neighbours": {"Sr": "8 O (2 at 2.52, 2 at 2.68 and 4 at 2.69 Å)", "Pb": "6 O at 2.23 Å [PbO₆ trigonal prism]", "Ni": "6 O at 2.10 Å [NiO₆ octahedron, angles 84 to 96°]", "O": "1 Ni at 2.10 Å, 1 Pb at 2.23 Å (Ni–O–Pb 82°) and 4 Sr (1 at 2.52, 1 at 2.68 and 2 at 2.69 Å)"}, "shortest_distances_of_other_pairs_Å": {"Pb–Ni": 2.84, "Sr–Ni": 3.21, "Sr–Sr": 3.6, "Sr–Pb": 3.6}, "lowest_mixture_of_other_formulas": [{"formula": "Sr2PbO4", "space_group": "Pbam", "share_of_atoms": 0.636, "formation_energy_eV_per_atom": -2.357, "structure_is_from": "the Materials Project"}, {"formula": "NiO", "space_group": "Fm-3m", "share_of_atoms": 0.182, "formation_energy_eV_per_atom": -1.234, "structure_is_from": "the Materials Project"}, {"formula": "SrO", "space_group": "Fm-3m", "share_of_atoms": 0.182, "formation_energy_eV_per_atom": -3.05, "structure_is_from": "the Materials Project"}], "energy_above_that_mixture_meV_per_atom": -7}, "structure": {"cell": {"a": 9.711, "c": 11.369}, "sites": [["Sr", "18e", 0.3723, 0, 0.25], ["Pb", "6a", 0, 0, 0.25], ["Ni", "6b", 0, 0, 0], ["O", "36f", 0.0202, 0.1766, 0.3836]], "relaxed_in": "r²SCAN+U (U = 2.4 eV on Ni)", "before_relaxation": {"source": "a calculated one from the Materials Project", "space_group": "R-3c", "cell": {"a": 9.81, "c": 11.485}, "sites": [["Sr", "18e", 0.3713, 0, 0.25], ["Pb", "6a", 0, 0, 0.25], ["Ni", "6b", 0, 0, 0], ["O", "36f", 0.0199, 0.1771, 0.384]]}}, "notes_on_the_results": {"notes": ["Through its 8 O, Sr shares faces with 4 Sr and 2 Ni, edges with 4 Sr and 3 Pb, and corners with 4 Sr, 2 Pb and 2 Ni. Through its 6 O, Pb shares faces with 2 Ni, edges with 9 Sr, and corners with 6 Sr. Through its 6 O, Ni shares faces with 6 Sr and 2 Pb, and corners with 6 Sr.", "The relaxed crystal is itself among the listed phases, one from the Materials Project, and the Materials Project or the COD lists a sample in its space group.", "Occupations of the d shells' natural orbitals, out of 1 for each spin, with U = 2.4 eV on Ni: Ni, majority 1.00 × 4, 0.99 and minority 0.99 × 3, 0.17 × 2."]}, "run_times": {"relaxation_and_ground_state": ["The learned potential PET-OMat, first guess at the structure, which DFT may not use (22 atoms): 13 s on 4 vCPUs (AMD EPYC).", "r²SCAN+U single point, 5 runs: from 10 s (22 atoms, 32 k-points, light settings) to 36 s (44 atoms, 16 k-points, spin-polarised, light settings) on 4 vCPUs (AMD EPYC), summing to 91 s.", "r²SCAN+U single point, 5 runs (spin-polarised): from 12 s (44 atoms, 16 k-points, light settings) to 33 s (44 atoms, 64 k-points) on 16 vCPUs (AMD EPYC), summing to 95 s.", "r²SCAN+U relaxation (22 atoms, 32 k-points, spin-polarised, 4 steps): 10 s on 16 vCPUs (AMD EPYC).", "r²SCAN+U single point with band energies, 3 runs (44 atoms, spin-polarised): from 33 s (12 k-points, bands at 14 k-points) to 97 s (64 k-points, bands at 68 k-points) on 16 vCPUs (AMD EPYC), summing to 3.1 min.", "r²SCAN+U+SOC single point with band energies (44 atoms, 12 k-points, bands at 14 k-points): 9.5 min on 16 vCPUs (AMD EPYC).", "Together these used 3.9 vCPU-hours."]}}